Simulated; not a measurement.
{"title": "H₂O replacing NH₂ on (*O)₃Si(NH₂), on α-cristobalite SiO₂(101) with 4.9 NH₂ per nm²", "sort": "exchange of an end group", "process": "chemical etching, by neutral molecules or atoms in a vacuum, with no ions, light or solvent", "equation": "(*O)₃Si(NH₂) + H₂O(g) → (*O)₃Si(OH) + NH₃(g)", "notation": "A star marks an atom that is bound to the rest of the solid, a dot a dangling bond, and (g) one molecule or atom in the gas.", "surface": "α-cristobalite SiO₂(101) with 4.9 NH₂ per nm².", "molecules": ["H₂O, water"], "series": [{"series": "A molecule breaks one of a surface atom's bonds (the proton's relay: none; the surface: α-cristobalite SiO₂(101) with 4.9 NH₂ per nm²; the site: 1; the bond: to NH₂; the atom's end groups: (NH₂); the atom's bonds to the solid: 3)", "what_changes": "the etchant", "here": "H₂O"}, {"series": "A molecule breaks one of a surface atom's bonds (the etchant: H₂O; the proton's relay: none; the atom's end groups: (NH₂); the atom's bonds to the solid: 3; the kind of bond: an end group's)", "what_changes": "the surface and its site", "here": "α-cristobalite SiO₂(101) with 4.9 NH₂ per nm²; site 1; (*O)₃Si(NH₂); bond to NH₂"}], "method": {"slab": "The slab was cut from the bulk crystal, with two sheets of tetrahedra. Its lowest layers are held at the bulk's places, and their cut bonds are capped with H. Its top was annealed with the learned potential PET-MAD-S 1.6, and r²SCAN+rVV10 then chose among several forms. For this record DFT relaxed all but the 40 held atoms of the slab's 120 (Si₃₂N₈H₂₄O₅₆), in a periodic cell of 12.86 by 12.86 Å at 99° (1.63 nm²) that is 25 Å high. The cell's sides and the held atoms' places were set beforehand, with our DFT code, another plane-wave PAW code.", "dft": "Plane-wave PAW DFT in VASP 6.6.1, with a cutoff of 500 eV, the Γ point alone, Gaussian smearing of 0.01 eV and a dipole correction. Each gas is one molecule in a box, at the same cutoff. The PAW datasets are VASP's H_GW, N_GW_new, O_GW_new and Si, whose projectors are applied in real space on slabs. Structures were converged on r²SCAN+rVV10's own forces, to 0.03 eV/Å unless a doubt says otherwise, by our optimiser, in which a learned potential only chooses the next point. Each energy is then a single point from a fresh start, with its total moment held at a whole number. Where a closed shell on a slab had orbitals that polarise easily, or a narrow gap, a start with opposed moments was tried too, and a triplet if that won, if the gap was narrow or, in r²SCAN+rVV10, if one atom had filled and empty levels close together. A molecule with a small gap was tried at other total moments. Other methods began from r²SCAN+rVV10's moments, and on a slab kept an open shell's total. The lowest state is given, and that search can miss a lower one. The values in HSE06-D3(BJ), rev-vdW-DF2 and RPBE are such single points on r²SCAN+rVV10's structures, and not those methods' own minima or saddles. RPBE has no dispersion term, so can put a state that dispersion binds, as it does a large adsorbed molecule, far too high. Short launches in RPBE start each run, seed its spins, and print the charges of r²SCAN+rVV10's orbitals, which they then hold still. Their energies and forces, of which VASP can warn, aren't used. HSE06's exact exchange is on VASP's coarser grid (PRECFOCK = Fast), which by an estimate puts about 1% of such cases off by 0.02 to 0.05 eV, or over 10% of a small value.", "search": "Paths were searched with the potential PET-MAD (PET-MAD-S 1.6, learned from r²SCAN without spin), with D3(BJ) added. From 1 choice of reacting atoms it relaxed 164 poses with the bonds half made, tried to climb from 14 of them to saddles, and drove the bonds from 16 other starts, and found 29 paths, repeats included. 3 of the lowest paths were then tried in DFT. The record gives one that runs downhill from the gas if there is one, and otherwise the lowest, preferring those without side reactions. Each saddle has a negative curvature in DFT, and was followed down on both sides. A lower path, or another reaction altogether, may exist. Any barrier between the gas and the path's start wasn't searched for in DFT. Beside those counts, a second search from 27 new starts, with another learned potential, offered DFT one further path. The lowest product was also sought by a second search, from new starts.", "clusters": "A value “on a cluster” is the slab's in HSE06-D3(BJ), plus the named method's less HSE06-D3(BJ)'s on H7NO4Si, which is cut from each structure around the reacting atoms, with H on its 3 cut bonds. A gas is its own cluster. Those runs are PySCF's, all-electron and scalar-relativistic (X2C), with density fitting and no counterpoise correction. The functionals are in x2c-TZVPPall with added diffuse functions, and the VV10 and rVV10 terms are evaluated on densities that were converged without them. CCSD(T) is on restricted Hartree–Fock orbitals in x2c-TZVPPall, with a frozen core, and without the empty natural orbitals that MP2 and HSE06 hardly fill. MP2 adds those orbitals and the step to x2c-QZVPPall with diffuse functions, without extrapolating. Whatever the cluster leaves out, such as most of a molecule's binding by dispersion, stays the hybrid's. As a test of the cut, the change from r²SCAN+rVV10 to HSE06-D3(BJ) in the barrier differs by 0.00 eV between cluster and slab, or 0% of that value. In six steps of deposition, ωB97M-V's values on a cluster lay a mean 0.07 eV (6%) from its values on the whole slab in our DFT code, mostly binding more, and 0.19 eV (25%) for one adsorption.", "zero_point_terms": "They are harmonic, from the vibrations of 10 atoms at and around the reacting bonds, with all the others held. DFT's are from central differences of 0.03 Å, which soften the turning of an X–H, so that a free H₂'s or HF's reads up to about 200i cm⁻¹. "}, "known_errors": ["Where 17 saddles from the same search were set against experiments, mostly for small molecules on silicon and metals, r²SCAN+rVV10's energy from the gas was off by 0.38 eV on average (70% of their mean size), and too low in 16. Against seven measured activation energies of eliminations from silanes, halodisilanes and germanes in the gas, r²SCAN+rVV10 with zero-point terms was off by 0.18 eV on average (8%), and missed our mark on the changes between like reactions (0.28 eV off, or about 100% of their mean size). On those molecules ωB97M-V (7%) and CCSD(T) (5%) met our marks. The highest step of one atom's removal didn't predict the measured activation energies of eight whole etches of Si and SiO₂, and missed our mark. Three of those, all by halogens or their atoms, had a stage for which no path to a stable product was found, and the other five were off by 0.8 eV on average (about 80%). These checks, and any counts of repeated searches, are from calculations in our DFT code, another code. The quickest 26 of 28 steps that were searched afresh in both codes had the same sort of outcome, though in one a search found only a part of the path. Their r²SCAN+rVV10 barriers and other energies differed by a mean 0.018 eV (under 2%), and by at most 0.05 eV but for two reaction energies (0.13 and 0.28 eV), whose searches probably found different products. The other 2 weren't compared.", "In a random 44 steps with a whole barrier, a harder search from another seed moved that by a mean 0.04 eV (3%), and lowered no highest saddle by over 0.05 eV, but in two it found only a barrier 0.3 or 0.5 eV (5 or 48%) higher. Of eight with a partial or stray path, it lowered one by 1.05 eV (75% of those barriers' mean). Of 11 with no barrier, it gave a saddle in one. ", "Energies are electronic ones, extrapolated to no smearing, with no zero-point, thermal or entropy terms and no spin–orbit coupling. They hold for this slab and coverage, and the slab's size wasn't varied for this case."], "doubts": ["Some of these results are doubtful; see the notes after them."], "reacting_bonds": {"mechanism_searched": "The reacting Si atom gains OH, and the N atom from which it parts gains H.", "site_and_mechanism": "directly", "bonds_to_form": ["Si81–O121", "N109–H122"], "bonds_to_break": ["O121–H122", "Si81–N109"]}, "outcome": "Two saddles were found on the path.", "values": [{"quantity": "barrier", "definition": "The energy of saddle 1 less that of the path's start. It's the path's largest rise from a minimum to a later saddle.", "eV": {"r²SCAN+rVV10": 1.4, "CCSD(T) on a cluster": 1.61, "HSE06-D3(BJ)": 1.48, "rev-vdW-DF2": 1.32, "RPBE": 1.47, "ωB97M-V on a cluster": 1.54}, "agreement": "The slab's 3 methods with dispersion span 0.16 eV, or 11% of r²SCAN+rVV10's value.", "zero_point_term_to_add_eV": {"r²SCAN+rVV10": -0.07}}, {"quantity": "saddle's energy from the gas", "definition": "The energy of saddle 1 less that of the reactants apart. It's negative where the saddle lies below the gas's level.", "eV": {"r²SCAN+rVV10": 0.82, "CCSD(T) on a cluster": 1.11, "HSE06-D3(BJ)": 0.95, "rev-vdW-DF2": 0.81, "RPBE": 1.25, "ωB97M-V on a cluster": 1.01}, "agreement": "The slab's 3 methods with dispersion agree on the sign, and span 0.14 eV, or 17% of r²SCAN+rVV10's value. RPBE, without dispersion, has the same sign as r²SCAN+rVV10.", "zero_point_term_to_add_eV": {"r²SCAN+rVV10": 0.03}}, {"quantity": "reverse barrier", "definition": "The energy of saddle 1 less that of the path's end. It's the largest such rise on the way back from the path's end.", "eV": {"r²SCAN+rVV10": 1.49, "CCSD(T) on a cluster": 1.71, "HSE06-D3(BJ)": 1.53, "rev-vdW-DF2": 1.36, "RPBE": 1.59, "ωB97M-V on a cluster": 1.6}, "agreement": "The slab's 3 methods with dispersion span 0.17 eV, or 11% of r²SCAN+rVV10's value.", "zero_point_term_to_add_eV": {"r²SCAN+rVV10": -0.06}}, {"quantity": "adsorption energy", "definition": "The energy of the path's start less that of the reactants apart. It's negative where the gas binds, before it reacts. Only places near the reacting sites were searched.", "eV": {"r²SCAN+rVV10": -0.58, "CCSD(T) on a cluster": -0.5, "HSE06-D3(BJ)": -0.53, "rev-vdW-DF2": -0.51, "RPBE": -0.21, "ωB97M-V on a cluster": -0.52}, "agreement": "The slab's 3 methods with dispersion agree on the sign, and span 0.07 eV, or 12% of r²SCAN+rVV10's value. RPBE, without dispersion, has the same sign as r²SCAN+rVV10.", "zero_point_term_to_add_eV": {"r²SCAN+rVV10": 0.1}}, {"quantity": "reaction energy", "definition": "The energy of the products apart less that of the reactants apart. It's negative where the step releases energy. The surface after was relaxed from this path's end, and may not be in its lowest form.", "eV": {"r²SCAN+rVV10": -0.37, "CCSD(T) on a cluster": -0.35, "HSE06-D3(BJ)": -0.31, "rev-vdW-DF2": -0.29, "RPBE": -0.36, "ωB97M-V on a cluster": -0.33}, "agreement": "The slab's 3 methods with dispersion agree on the sign, and span 0.08 eV, or 22% of r²SCAN+rVV10's value. RPBE, without dispersion, has the same sign as r²SCAN+rVV10.", "zero_point_term_to_add_eV": {"r²SCAN+rVV10": 0.03}}, {"quantity": "reaction energy to the lowest product found", "definition": "The same equation's energy, to the lowest product of a separate search over sites and conformers, which a learned potential proposed and DFT relaxed. No path to that product was calculated. This case's series take this value. Its route or site: directly. In it Si81 is bonded to O85, O78, O57 and O121; O121 is bonded to H123 and Si81.", "eV": {"r²SCAN+rVV10": -0.58, "HSE06-D3(BJ)": -0.51, "rev-vdW-DF2": -0.54, "RPBE": -0.56}, "agreement": "The slab's 3 methods with dispersion agree on the sign, and span 0.07 eV, or 12% of r²SCAN+rVV10's value. RPBE, without dispersion, has the same sign as r²SCAN+rVV10."}, {"quantity": "reaction energy before anything leaves", "definition": "The energy of the path's end less that of the reactants apart.", "eV": {"r²SCAN+rVV10": -0.67, "CCSD(T) on a cluster": -0.61, "HSE06-D3(BJ)": -0.58, "rev-vdW-DF2": -0.55, "RPBE": -0.33, "ωB97M-V on a cluster": -0.59}, "agreement": "The slab's 3 methods with dispersion agree on the sign, and span 0.12 eV, or 18% of r²SCAN+rVV10's value. RPBE, without dispersion, has the same sign as r²SCAN+rVV10.", "zero_point_term_to_add_eV": {"r²SCAN+rVV10": 0.09}}, {"quantity": "desorption energy of what leaves", "definition": "The energy of the products apart less that of the path's end. It includes the surface's relaxation afterwards, and no barrier to it was searched for. In r²SCAN+rVV10 its surface after the step lies 0.21 eV above the lowest product found, so a better way to the gas may need up to that much less.", "eV": {"r²SCAN+rVV10": 0.29, "CCSD(T) on a cluster": 0.26, "HSE06-D3(BJ)": 0.26, "rev-vdW-DF2": 0.26, "RPBE": -0.03, "ωB97M-V on a cluster": 0.26}, "agreement": "The slab's 3 methods with dispersion agree on the sign, and span 0.03 eV, or 10% of r²SCAN+rVV10's value.", "zero_point_term_to_add_eV": {"r²SCAN+rVV10": -0.07}}], "rate_constants": {"about": "log₁₀ of rates in s⁻¹ over one saddle at one site, by harmonic transition-state theory. Each takes its method's energies, and r²SCAN+rVV10's quantum vibrations of the atoms that the zero-point terms cover, with those under 50 cm⁻¹ raised to that. The spread is that of the methods with dispersion. It isn't the whole error, since tunnelling, other paths, anharmonic motion and the other atoms' entropy are left out. None is given where a barrier is too low for the theory, or from a molecule that the method binds by under 3kT. They haven't been checked against measurements, and aren't rates of growth or etching.", "tables": [{"of": "From the gas over saddle 1. It's for a free site and an ideal gas at 1 Torr, and holds while adsorbed molecules mostly desorb again. None is given where they would mostly fill the site.", "rates": [{"celsius": 25, "log10_per_second": {"r²SCAN+rVV10": -12.1, "CCSD(T) on a cluster": -16.9, "HSE06-D3(BJ)": -14.2, "rev-vdW-DF2": -11.9, "RPBE": -19.4, "ωB97M-V on a cluster": -15.3}, "spread_in_decades": 5.0}, {"celsius": 250, "log10_per_second": {"r²SCAN+rVV10": -6.2, "CCSD(T) on a cluster": -9.0, "HSE06-D3(BJ)": -7.4, "rev-vdW-DF2": -6.1, "RPBE": -10.4, "ωB97M-V on a cluster": -8.0}, "spread_in_decades": 2.9}, {"celsius": 600, "log10_per_second": {"r²SCAN+rVV10": -3.0, "CCSD(T) on a cluster": -4.6, "HSE06-D3(BJ)": -3.7, "rev-vdW-DF2": -2.9, "RPBE": -5.5, "ωB97M-V on a cluster": -4.1}, "spread_in_decades": 1.7}]}, {"of": "From the path's start over saddle 1. The molecule can desorb instead, so this doesn't rank gases by how readily they react.", "rates": [{"celsius": 25, "log10_per_second": {"r²SCAN+rVV10": -10.6, "CCSD(T) on a cluster": -14.1, "HSE06-D3(BJ)": -11.9, "rev-vdW-DF2": -9.1, "RPBE": -11.7, "ωB97M-V on a cluster": -12.9}, "spread_in_decades": 5.0}, {"celsius": 250, "log10_per_second": {"r²SCAN+rVV10": -1.1, "CCSD(T) on a cluster": -3.1, "HSE06-D3(BJ)": -1.8, "rev-vdW-DF2": -0.2, "RPBE": null, "ωB97M-V on a cluster": -2.4}, "spread_in_decades": 2.9}, {"celsius": 600, "log10_per_second": {"r²SCAN+rVV10": 4.0, "CCSD(T) on a cluster": 2.8, "HSE06-D3(BJ)": 3.5, "rev-vdW-DF2": 4.5, "RPBE": null, "ωB97M-V on a cluster": 3.2}, "spread_in_decades": 1.7}]}, {"of": "Backwards from the path's end over saddle 1. The molecule can desorb instead, so this doesn't rank gases by how readily they react.", "rates": [{"celsius": 25, "log10_per_second": {"r²SCAN+rVV10": -12.7, "CCSD(T) on a cluster": -16.5, "HSE06-D3(BJ)": -13.3, "rev-vdW-DF2": -10.4, "RPBE": null, "ωB97M-V on a cluster": -14.6}, "spread_in_decades": 6.1}, {"celsius": 250, "log10_per_second": {"r²SCAN+rVV10": -2.6, "CCSD(T) on a cluster": -4.7, "HSE06-D3(BJ)": -2.9, "rev-vdW-DF2": -1.3, "RPBE": null, "ωB97M-V on a cluster": -3.7}, "spread_in_decades": 3.4}, {"celsius": 600, "log10_per_second": {"r²SCAN+rVV10": 2.8, "CCSD(T) on a cluster": null, "HSE06-D3(BJ)": null, "rev-vdW-DF2": null, "RPBE": null, "ωB97M-V on a cluster": null}}]}]}, "notes": ["Where two minima follow each other on the path, the saddle between them wasn't located. They can differ in conformation or in bonding."], "states": {"about": "All of these are r²SCAN+rVV10's, unless a key names another method. An atom's number is its place in the cell, and a bonded neighbour is any atom within about 1.3 times the sum of the covalent radii, which at a saddle can be a mere contact. Energies count from the surface before the step, with any arriving gas far away. An imaginary wavenumber is from DFT's curvature along a direction that the optimiser's model gave, so its size is roughly a lower limit. Stiff vibrations are the harmonic ones above 1300 cm⁻¹, of the atoms around the reacting bonds alone. A slab's gap and edges are those of the whole thin slab at its k-points, surface states and underside included, so they aren't the material's own. Where a molecule has no bound empty level, its LUMO is a state of its box. The dipole is the whole cell's, and is positive where its positive end is on top. Bader's charges are from VASP's smooth valence density, in basins that critic2 found, and in tests lay up to 0.23 e from those of our DFT code (about 6% of Si's, and 10% of H's). ", "in_order": [{"state": "the surface before the step", "is": "a minimum", "lengths_Å": {"Si81–N109": 1.71}, "stiff_vibrations_per_cm": [1560, 3468, 3613], "bonded_neighbours_Å": {"Si81": "O78 1.62, O85 1.62, O57 1.63, N109 1.71", "N109": "H117 1.01, H113 1.02, Si81 1.71"}, "bader_charges_e": {"Si81": 3.21, "N109": -1.69}, "gap_eV": {"r²SCAN+rVV10": 5.43, "HSE06-D3(BJ)": 6.05}, "band_edges_from_the_vacuum_eV": {"r²SCAN+rVV10": {"highest_filled": -5.93, "lowest_empty": -0.5}, "HSE06-D3(BJ)": {"highest_filled": -6.7, "lowest_empty": -0.64}}, "dipole_e_Å": 1.29}, {"state": "the arriving gas", "is": "a molecule of H₂O", "lengths_Å": {"O121–H122": 0.96}, "stiff_vibrations_per_cm": [1629, 3778, 3882], "bonded_neighbours_Å": {"O121": "H122 0.96, H123 0.96", "H122": "O121 0.96"}, "bader_charges_e": {"O121": -1.25, "H122": 0.62}, "homo_lumo_gap_eV": {"r²SCAN+rVV10": 7.19, "HSE06-D3(BJ)": 7.95}}, {"state": "the path's start", "is": "a minimum", "energy_eV": -0.58, "lengths_Å": {"Si81–O121": 3.54, "N109–H122": 2.17, "O121–H122": 0.97, "Si81–N109": 1.7}, "stiff_vibrations_per_cm": [1561, 1653, 3452, 3600, 3603, 3764], "bonded_neighbours_Å": {"Si81": "O85 1.62, O78 1.62, O57 1.63, N109 1.70", "N109": "H117 1.01, H113 1.02, Si81 1.70", "O121": "H123 0.97, H122 0.97", "H122": "O121 0.97"}, "bader_charges_e": {"Si81": 3.21, "N109": -1.69, "O121": -1.31, "H122": 0.65, "sum over the atoms from the gas": -0.03}, "gap_eV": {"r²SCAN+rVV10": 5.34, "HSE06-D3(BJ)": 6.03}, "dipole_e_Å": 0.91}, {"state": "saddle 1", "is": "a saddle", "energy_eV": 0.82, "lengths_Å": {"Si81–O121": 2.0, "N109–H122": 1.23, "O121–H122": 1.27, "Si81–N109": 1.84}, "angles_deg": {"H122–O121–Si81": 74, "N109–Si81–O121": 73, "O121–H122–N109": 132, "Si81–N109–H122": 81}, "imaginary_wavenumber_per_cm": 1068, "stiff_vibrations_per_cm": [1517, 1636, 1849, 3348, 3496, 3771], "bonded_neighbours_Å": {"Si81": "O85 1.63, O78 1.63, O57 1.70, O121 2.00, N109 1.84", "N109": "H117 1.02, H113 1.02, H122 1.23, Si81 1.84", "O121": "H123 0.96, Si81 2.00", "H122": "N109 1.23"}, "bader_charges_e": {"Si81": 3.22, "N109": -1.57, "O121": -1.33, "H122": 0.57}, "gap_eV": {"r²SCAN+rVV10": 5.35, "HSE06-D3(BJ)": 6.01}, "dipole_e_Å": 1.19}, {"state": "intermediate 1", "is": "a minimum", "energy_eV": -0.15, "lengths_Å": {"Si81–O121": 1.7, "N109–H122": 1.02, "O121–H122": 2.07, "Si81–N109": 1.98}}, {"state": "intermediate 2", "is": "a minimum", "energy_eV": -0.22, "lengths_Å": {"Si81–O121": 1.69, "N109–H122": 1.02, "O121–H122": 2.58, "Si81–N109": 1.96}}, {"state": "saddle 2", "is": "a saddle", "energy_eV": 0.17, "lengths_Å": {"Si81–O121": 1.66, "N109–H122": 1.01, "O121–H122": 2.17, "Si81–N109": 2.49}, "angles_deg": {"H122–O121–Si81": 95, "N109–Si81–O121": 67, "O121–H122–N109": 90, "Si81–N109–H122": 100}, "stiff_vibrations_per_cm": [1620, 1676, 3364, 3521, 3587, 3795], "bonded_neighbours_Å": {"Si81": "O78 1.63, O57 1.63, O85 1.66, O121 1.66", "N109": "H113 1.01, H122 1.01, H117 1.02", "O121": "H123 0.96, Si81 1.66", "H122": "N109 1.01"}, "bader_charges_e": {"Si81": 3.23, "N109": -1.31, "O121": -1.46, "H122": 0.44}, "gap_eV": {"r²SCAN+rVV10": 5.07, "HSE06-D3(BJ)": 5.69}, "dipole_e_Å": 1.12}, {"state": "the path's end", "is": "a minimum", "energy_eV": -0.67, "lengths_Å": {"Si81–O121": 1.63, "N109–H122": 1.02, "O121–H122": 2.57, "Si81–N109": 4.76}, "stiff_vibrations_per_cm": [1640, 1660, 3432, 3549, 3556, 3574], "bonded_neighbours_Å": {"Si81": "O78 1.62, O85 1.62, O57 1.62, O121 1.63", "N109": "H113 1.01, H117 1.02, H122 1.02", "O121": "H123 0.98, Si81 1.63", "H122": "N109 1.02"}, "bader_charges_e": {"Si81": 3.24, "N109": -1.27, "O121": -1.5, "H122": 0.45}, "gap_eV": {"r²SCAN+rVV10": 4.9, "HSE06-D3(BJ)": 5.58}, "dipole_e_Å": 0.99}, {"state": "the surface after the step", "is": "a minimum", "lengths_Å": {"Si81–O121": 1.62}, "stiff_vibrations_per_cm": [3702], "bonded_neighbours_Å": {"Si81": "O85 1.62, O121 1.62, O78 1.62, O57 1.63", "O121": "H123 0.97, Si81 1.62"}, "bader_charges_e": {"Si81": 3.24, "O121": -1.51}, "gap_eV": {"r²SCAN+rVV10": 5.11, "HSE06-D3(BJ)": 5.76}, "band_edges_from_the_vacuum_eV": {"r²SCAN+rVV10": {"highest_filled": -5.76, "lowest_empty": -0.65}, "HSE06-D3(BJ)": {"highest_filled": -6.52, "lowest_empty": -0.76}}, "dipole_e_Å": 1.09}, {"state": "the leaving gas", "is": "a molecule of NH₃", "lengths_Å": {"N109–H122": 1.01}, "stiff_vibrations_per_cm": [1660, 1663, 3447, 3569, 3571], "bonded_neighbours_Å": {"N109": "H113 1.01, H117 1.01, H122 1.01", "H122": "N109 1.01"}, "bader_charges_e": {"N109": -1.23, "H122": 0.41}, "homo_lumo_gap_eV": {"r²SCAN+rVV10": 6.21, "HSE06-D3(BJ)": 6.75}}]}, "structures": {"about": "Positions in Å of the reacting groups and the atoms that hold them, with the vacuum along +z. The minima and saddles are r²SCAN+rVV10's. The slab is periodic in its plane, so two bonded atoms may be printed a cell apart.", "the path's start": "O57 5.31 11.09 11.74; O78 3.83 13.17 12.36; Si81 5.12 12.30 12.81; O85 6.46 13.21 12.84; N109 4.79 11.85 14.42; H113 3.85 11.49 14.58; H117 5.49 11.38 14.98; O121 4.28 14.86 15.11; H122 4.51 13.93 14.99; H123 4.11 15.17 14.21", "saddle 1": "O57 5.34 11.20 11.74; O78 3.81 13.11 12.38; Si81 5.15 12.38 12.96; O85 6.60 13.10 12.84; N109 4.85 11.18 14.32; H113 3.89 10.83 14.23; H117 5.50 10.40 14.41; O121 4.88 13.45 14.62; H122 4.82 12.22 14.97; H123 4.00 13.86 14.59", "saddle 2": "O57 5.40 10.97 11.95; O78 3.83 12.97 12.51; Si81 5.16 12.18 13.02; O85 6.42 13.22 12.76; N109 3.77 10.48 14.20; H113 2.90 9.98 14.05; H117 4.48 9.74 14.23; O121 5.47 12.11 14.65; H122 3.74 10.89 15.12; H123 6.22 12.69 14.81", "the path's end": "O57 5.30 11.01 11.60; O78 3.82 13.02 12.42; Si81 5.12 12.13 12.77; O85 6.40 13.13 12.83; N109 2.58 9.49 15.81; H113 2.72 8.83 16.56; H117 2.61 8.98 14.93; O121 4.97 11.35 14.19; H122 3.38 10.12 15.79; H123 4.99 10.38 14.10"}, "notes_on_the_results": {"doubts": ["Its top sheet keeps the crystal's tilts. In r²SCAN+rVV10 another pattern of tilts is lower, by 9 meV for each NH₂."]}, "run_times": ["search for the step's paths with the learned potential PET-MAD and D3(BJ) (123 atoms): 3,999 s on 16 vCPUs (AMD EPYC).", "starts for a second search with the learned potential PET-MAD and D3(BJ) (123 atoms): 411 s on 8 vCPUs (Intel Xeon).", "searches for saddles and their ends with a learned potential, and not DFT (123 atoms): 117 s on one shared H100.", "single points on a second search's paths with the learned potential PET-MAD and D3(BJ) (123 atoms): 136 s on 4 vCPUs (AMD EPYC).", "search for the lowest product with the learned potential PET-MAD and D3(BJ) (123 atoms): 296 s on 16 vCPUs (Intel Xeon).", "first guesses at the step's saddles with the learned potential PET-MAD and D3(BJ) (123 atoms): 488 s on 16 vCPUs (AMD EPYC).", "relaxations with a learned potential, and not DFT (119 atoms): 35 s on one shared H100.", "checks of the proposed structures with the learned potential PET-MAD and D3(BJ) (123 atoms): 40 s on 8 vCPUs (Intel Xeon).", "single points of a molecule or a capped cluster in HSE06-D3(BJ), ωB97M-V, r²SCAN+rVV10, in a triple-zeta basis, in PySCF, 8 runs (3 to 13 atoms): 9 to 73 s each on 8 vCPUs (AMD EPYC, Intel Xeon).", "CCSD(T) of a molecule or a capped cluster in a triple-zeta basis, with MP2 in a quadruple-zeta one, in PySCF, 8 runs (3 to 13 atoms): 6 to 129 s each on 8 vCPUs (AMD EPYC, Intel Xeon)."]}